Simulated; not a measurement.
{"formula": "YbMg2Bi2", "space_group": "P-3m1", "property": "relaxed structure and formation energy", "method": {"name": "r²SCAN+rVV10", "program": "dft", "known_error": "On compounds with a large volume per atom in our tests, it missed measured formation enthalpies by 0.06 eV per atom and volumes by 1.7% on average."}, "notes": ["A learned potential took the relaxation's first steps, and DFT finished it. No distortion of lower symmetry was looked for, except any that an order of spins or orbitals brings, so the crystal may be unstable against one.", "The hull is built from a list of measured and predicted phases of these elements, in the same method. Most of those were relaxed by a learned potential and then loosely by DFT, which in a few left the potential's cell as it was.", "Without spin–orbit coupling, which lowers free atoms of Tl, Pb, Bi and Po, the cohesive energy is too high.", "The formation energy is relative to fcc Yb, hcp Mg and rhombohedral Bi.", "Our list of phases has no other structure of this formula, so none was compared.", "r²SCAN binds trivalent Yb too weakly, by about 0.6 eV for each Yb atom beyond its usual error, and divalent YbCl₂ by 0.4, in our tests against measurement."], "caution": "Some of these results are doubtful; see the notes after them.", "structure": {"cell": {"a": 4.721, "c": 7.566}, "sites": [["Yb", "1a", 0, 0, 0], ["Mg", "2d", "1/3", "2/3", 0.3694], ["Bi", "2d", "1/3", "2/3", 0.7623]], "relaxed_in": "r²SCAN+rVV10", "before_relaxation": {"source": "a measured one from the Crystallography Open Database", "space_group": "P-3m1", "cell": {"a": 4.726, "c": 7.645}, "sites": [["Yb", "1a", 0, 0, 0], ["Mg", "2d", "1/3", "2/3", 0.3692], ["Bi", "2d", "1/3", "2/3", 0.7588]]}}, "values": {"formation_energy_eV_per_atom": -0.649, "energy_above_hull_meV_per_atom": 0, "cohesive_energy_eV_per_atom": 2.84, "band_gap_eV": 0.0, "states_at_fermi_level_per_eV_per_atom": 0.09, "unenhanced_sommerfeld_coefficient_mJ_per_K2_per_mol_of_atoms": 0.21, "density_g_per_cm3": 7.27, "volume_Å3_per_atom": 29.21, "magnetic_order": "none", "formation_energy_with_spin_orbit_eV_per_atom": -0.604, "band_gap_with_spin_orbit_eV": 0.0, "states_at_fermi_level_with_spin_orbit_per_eV_per_atom": null, "dimensions_of_bonding": 3, "is_polar": false, "nearest_neighbours_Å": {"Mg–Bi": 2.9, "Yb–Bi": 3.27}, "neighbours": {"Yb": "6 Bi at 3.27 Å [octahedron]", "Mg": "4 Bi (3 at 2.90 and 1 at 2.97 Å) and 3 Mg at 3.37 Å", "Bi": "4 Mg (3 at 2.90 and 1 at 2.97 Å) and 3 Yb at 3.27 Å"}, "shortest_distances_of_other_pairs_Å": {"Yb–Mg": 3.9}, "lowest_mixture_of_other_formulas": [{"formula": "Mg3Bi2", "space_group": "P-3m1", "share_of_atoms": 0.625, "formation_energy_eV_per_atom": -0.31, "structure_is_from": "the Materials Project"}, {"formula": "Yb4Bi3", "space_group": "I-43d", "share_of_atoms": 0.35, "formation_energy_eV_per_atom": -1.065, "structure_is_from": "the Materials Project"}, {"formula": "Mg", "share_of_atoms": 0.025}], "energy_above_that_mixture_meV_per_atom": -82}, "measured": ["Measured at 173 K: a = 4.726 Å and c = 7.645 Å (May et al., Inorganic Chemistry, 2011; COD 4326720). The relaxed volume is 1.2% smaller. In the measured cell, the relaxed fractional coordinates put every atom within 0.03 Å of its measured place.", "The measured bulk modulus is 37.6 GPa, by x-ray diffraction under pressure, on single crystals and a powder (Calderón-Cueva et al., arXiv:2606.00785, 2026).", "The measured heat capacity is about 24.2 J/(K·mol of atoms), at 300 K, by calorimetry (Pakhira et al., arXiv:2004.03753, 2020).", "The measured thermal conductivity of the lattice is 2.8 W/(m K), at room temperature, by laser flash, on a polycrystal (Mehrotra et al., Chemistry of Materials, 2025).", "Measured: band gap 0.3 eV (powder, thermal gap from Arrhenius fit of intrinsic resistivity).", "Measured: volume 29.57 Å³/atom (173 K, diffraction)."], "notes_on_the_results": {"notes": ["The values with spin–orbit coupling rest on a further run, with no atom moved. All the others leave it out. In our tests on four compounds of Pb, formation energies lay 0.12 eV per atom below measured enthalpies on average without the coupling, and 0.03 below with it. Its states at the Fermi level have no value with spin–orbit coupling, since the further runs, on their own k-points, don't agree well enough with the ground state.", "The states at the Fermi level are averaged over about 0.1 eV. Its bands overlap so little that this average may be what gives it most of them, so they and the Sommerfeld coefficient are only rough.", "The relaxed crystal is itself among the listed phases, one from the Materials Project, and the Materials Project or the COD lists a sample in its space group.", "No moments survive from a start with parallel spins.", "Any gap is under 0.05 eV, as the valence and conduction bands touch or nearly do. They are at most 0.02 eV apart. r²SCAN puts ytterbium's filled 4f states too high, which often closes a gap. In that functional the crystal's electrons nearly fill whole bands, so the real one may well be a semiconductor.", "With spin–orbit coupling it has no gap, as the valence and conduction bands overlap by at least 0.18 eV."]}, "run_times": {"relaxation_and_ground_state": ["r²SCAN+rVV10 single point, 4 runs (5 atoms): from 9 s (288 k-points, light settings) to 22 s (75 k-points, spin-polarised) on 4 vCPUs (AMD EPYC), summing to 68 s.", "r²SCAN+rVV10 relaxation (5 atoms, 288 k-points, 5 steps): 50 s on 4 vCPUs (AMD EPYC).", "r²SCAN+rVV10 single point with band energies, 2 runs (5 atoms, 450 k-points): 12 s (bands at 190 k-points) and 21 s (bands at 639 k-points) on 16 vCPUs (AMD EPYC).", "r²SCAN+rVV10 single point with band energies, 2 runs (5 atoms, 450 k-points): 17 s (bands at 19 k-points) and 18 s (bands at 11 k-points) on 4 vCPUs (AMD EPYC).", "r²SCAN+rVV10 single point with density of states (5 atoms, 144 k-points, 1,152-point k-mesh for the density of states): 17 s on 4 vCPUs (AMD EPYC).", "r²SCAN+rVV10+SOC single point with density of states (5 atoms, 144 k-points, 1,152-point k-mesh for the density of states): 28 s on 16 vCPUs (AMD EPYC).", "r²SCAN+rVV10+SOC single point with band energies (5 atoms, 144 k-points, bands at 8 k-points): 58 s on 4 vCPUs (AMD EPYC).", "Together these used 31 vCPU-minutes."]}}